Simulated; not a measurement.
{"step": "N2H4* → NH2NH* + H*", "covered_by": "(Cp)*, 4 in the cell, or 2.4 a nm²", "abbreviations": {"Cp": "cyclopentadienyl, C5H5"}, "face": "Mo(321)", "about": "Part of a network of reactions for the thermal atomic layer deposition of Mo on itself. The slab was cut from the crystal at rev-vdW-DF2's lattice (a = 3.149 Å), and is 8.2 Å thick, with its lowest 45% of atoms held. It has narrow (110) terraces, between close-packed steps. In rev-vdW-DF2's tests of this slab with Cl, CO and an adatom, a finer k-mesh than the energies' moved an energy of adsorption by up to 0.02 eV (0.9%), a wider cell (where the site was the same) by 0.010 eV (0.5%), and more held layers by 0.007 eV (0.4%), where the percentages are of those energies' mean size.", "method": "Plane-wave PAW DFT in our DFT code. rev-vdW-DF2 made the structures and vibrations, from starts that learned potentials proposed, and r²SCAN+rVV10, optB88-vdW and RPBE are single points on those structures. optB88-vdW is close kin to rev-vdW-DF2, so their agreement shows little. RPBE has no dispersion, so it binds large fragments too weakly, to the slab and to each other. A star marks what is adsorbed. Energies are electronic, with no zero-point energy unless they say so. PET-MAD ran with D3 dispersion. The slab is Mo99, with its lowest 45 atoms held, in a cell of 1.67 nm² by 25 Å, with a dipole correction. Its k-mesh is 2×2 shifted for structures and 2×2 shifted for energies, which are extrapolated from a Gaussian smearing of 0.2 eV. Each energy had a search for lower electronic states. rev-vdW-DF2's also tested for a magnet, and the other methods have spin only where it found one. In a bond or a structure the slab's atoms are marked (s) and the layer's (l), and z is from the slab's highest atom under the layer alone. Atoms count as bonded within 1.22 times the sum of their covalent radii plus 0.1 Å, and hollows of different stacking aren't told apart. Wavenumbers are with the slab held still, so by the reduced mass the stretch of a bond to one of its atoms is too low, by up to about half where that atom is much the lighter. The layer is held still too, so the stretch of a heavy atom's bond to one of its light atoms can be several times too low. The layer's copies are spectators, and whatever the equation names is added to them. Every structure has that same count, which stay whole on the slab but are arranged anew, and its energy is taken against the layer alone, as its own search arranged it, which needn't be the lowest way. What is added can squeeze the spectators into the rest of a small cell, which can cost more than on a wide face at this coverage. Only a metal atom that is added, bare or in a complex, may bond to spectators, and not if one of its ligands is their like. Any other bond to one counts as another species, and so as another step. Whether such a layer would form, or last at a process's temperature, isn't tested here. Each reactant and product is at its lowest found, in a cell of its own with the whole layer.", "the_layer_alone_in_rev-vdW-DF2": {"copies_by_their_bonds": {"C to 1 Mo; C to 2 Mo (×4)": 2, "C to 1 Mo (×4); C to 2 Mo": 2}}, "search": "The learned potential PET-MAD began 18 scans and 40 guesses with the bonds half made, tried tops in 112 further arrangements of the spectators, and refined the lowest. Another search began from a low pose of N2H4* that DFT had relaxed. DFT tried only the lowest few paths, and a lower one may exist. Moves between sites, of the spectators too, are taken to be faster than the step.", "known_errors": ["Against 15 barriers of small molecules on Ru, Rh, Ir and NiAl, derived from measurements (three are those of functionals that match molecular beams, one of them RPBE), the mean absolute error was 0.41 eV (46% of the mean size) in rev-vdW-DF2, 0.50 (55%) in r²SCAN+rVV10, 0.35 (39%) in optB88-vdW and 0.16 (18%) in RPBE. On average rev-vdW-DF2 put the 7 from the gas 0.56 eV (77%) too low, the 5 splittings on the surface 0.29 eV (31%) too low and the 3 recombinations 0.28 eV (22%) too high. In rev-vdW-DF2, 29 differences between them of over 0.2 eV (0.87 on average) were 58% off, and 86% had the right sign. So rev-vdW-DF2 missed our pass mark (0.2 eV and 25%, with differences under 50% off and 85% right in sign). RPBE met it. Trends between faces are barely tested. No measured case had a halogen, a precursor or a large ligand, or was on Mo or a silicide.", "That check is of clean faces. Among spectators only two values were checked, water's binding among O on Ru and CO's barrier to burning among O on Rh (with 0.44 of a layer, against the measured 0.5), and the mean absolute error was 0.18 eV (20% of the mean size) in rev-vdW-DF2, 0.33 (37%) in r²SCAN+rVV10, 0.18 (21%) in optB88-vdW and 0.27 (30%) in RPBE. These are too few for a pass.", "A lower arrangement may exist. A fragment that is no step's reactant has seldom had such a start.", "Of 161 random states and tops on covered faces, a search twice as long from another seed found one lower by over 0.1 eV for 29 (18%), by 1.12 eV at most, and only a higher one for 25. It found one for 1 of the 2 that had none.", "In 14 random cases with no spin in the narrower cells, VASP's r²SCAN+rVV10 gave the saddles' heights over their two ends within 0.008 eV of this program's on average (1.0% of their mean size), and 0.04 eV at worst."], "outcome": "The top is a saddle that was converged on DFT's forces, with a negative curvature along its mode. DFT relaxations from its two sides gave the structures before and after it. Those could stop at 0.05 eV/Å, so either may be a shelf and no true minimum.", "top_above_the_reactants_eV": {"covered": {"rev-vdW-DF2": 0.39, "r²SCAN+rVV10": 0.4, "optB88-vdW": 0.44, "RPBE": 0.48, "range": "0.09 eV, 21% of their mean size (0.05 eV without RPBE)"}, "clean": {"rev-vdW-DF2": 0.6, "r²SCAN+rVV10": 0.65, "optB88-vdW": 0.66, "RPBE": 0.81}}, "top_above_the_free_molecule_eV": {"covered": {"rev-vdW-DF2": -1.1, "r²SCAN+rVV10": -1.25, "optB88-vdW": -1.12, "RPBE": -0.03, "range": "1.22 eV, 139% of their mean size (0.15 eV without RPBE)", "signs": "too near zero to tell"}, "clean": {"rev-vdW-DF2": -1.28, "r²SCAN+rVV10": -1.41, "optB88-vdW": -1.2, "RPBE": -0.33}}, "top_above_the_products_eV": {"covered": {"rev-vdW-DF2": 1.26, "r²SCAN+rVV10": 1.36, "optB88-vdW": 1.22, "RPBE": 1.19, "range": "0.17 eV, 14% of their mean size (0.14 eV without RPBE)"}, "clean": {"rev-vdW-DF2": 1.73, "r²SCAN+rVV10": 1.89, "optB88-vdW": 1.8, "RPBE": 1.84}}, "reaction_energy_eV": {"covered": {"rev-vdW-DF2": -0.86, "r²SCAN+rVV10": -0.96, "optB88-vdW": -0.78, "RPBE": -0.72, "range": "0.24 eV, 29% of their mean size (0.18 eV without RPBE)", "signs": "agree"}, "clean": {"rev-vdW-DF2": -1.14, "r²SCAN+rVV10": -1.24, "optB88-vdW": -1.15, "RPBE": -1.03}}, "rise_of_the_top_from_the_clean_face_eV": {"rev-vdW-DF2": 0.18, "r²SCAN+rVV10": 0.16, "optB88-vdW": 0.07, "RPBE": 0.3, "range": "0.23 eV, 130% of their mean size (0.11 eV without RPBE)", "signs": "agree"}, "rates": {"about": "By transition-state theory, at kT/h over the highest in free energy of the top and the two sides, with no tunnelling, diffusion or count of equivalent paths. Where two fragments meet, a constant is per site, and is to be multiplied by both coverages. The adsorbate's atoms vibrate harmonically on a rigid slab, with imaginary modes and those under 50 cm⁻¹ raised to that, which understates the entropy of what is loosely bound. They leave out the layer's own vibrations and the entropy of its arrangements.", "°C": [200, 300, 400], "forward": {"rev-vdW-DF2_zero_point_change_to_the_top_eV": -0.18, "rev-vdW-DF2_prefactor_over_the_top_at_300_°C_per_s": "5.2e+12", "log10_rate_constant_per_s": {"rev-vdW-DF2": [10.4, 10.8, 11.2], "r²SCAN+rVV10": [10.3, 10.8, 11.1], "optB88-vdW": [9.8, 10.4, 10.8], "RPBE": [9.5, 10.1, 10.5], "range": [0.9, 0.7, 0.7], "range_without_RPBE": [0.6, 0.4, 0.4]}}, "backward": {"rev-vdW-DF2_zero_point_change_to_the_top_eV": -0.04, "rev-vdW-DF2_prefactor_over_the_top_at_300_°C_per_s": "5.2e+12", "log10_rate_constant_per_s": {"rev-vdW-DF2": [-0.2, 2.1, 3.7], "r²SCAN+rVV10": [-1.4, 1.1, 2.9], "optB88-vdW": [0.1, 2.3, 3.9], "RPBE": [0.4, 2.6, 4.1], "range": [1.8, 1.5, 1.2], "range_without_RPBE": [1.5, 1.2, 1.0]}}, "from_the_gas": {"about": "Of an ideal gas that is trapped at every collision, and then either leaves or takes this step, on 15 sites a nm². It assumes a free way to where the path begins, which may be a ready hole in the layer, so the real chance may be orders of magnitude lower.", "collisions_per_site_and_s_at_10_Pa": [14000.0, 13000.0, 12000.0], "log10_chance_per_collision_if_the_way_in_is_free": {"rev-vdW-DF2": [0.0, 0.0, 0.0], "r²SCAN+rVV10": [0.0, 0.0, 0.0], "optB88-vdW": [0.0, 0.0, 0.0], "RPBE": [-2.8, -3.1, -3.2], "range": [2.8, 3.1, 3.2], "range_without_RPBE": [0.0, 0.0, 0.0]}}}, "in_rev-vdW-DF2": {"apart": {"N2H4*": "N to 1 Mo (×2)", "H*": "H to 3 Mo", "NH2NH*": "N to 2 Mo; N to 1 Mo"}, "along_the_path": {"before": {"eV_against_the_top_on_the_structures_mesh": -0.38, "parting_N4–H6_Å": 1.05, "bonded": "N to 1 Mo (×2)"}, "top": {"eV_against_the_top_on_the_structures_mesh": 0.0, "parting_N4–H6_Å": 1.34, "bonded": "N to 1 Mo; N to 2 Mo; H to 1 Mo"}, "after": {"eV_against_the_top_on_the_structures_mesh": -1.43, "parting_N4–H6_Å": 3.14, "bonded": "N to 1 Mo; N to 2 Mo; H to 2 Mo"}}, "at_the_top": {"bonds_to_the_slab_Å": {"N1–Mo(s)": [2.28], "N4–Mo(s)": [2.21, 2.64], "H6–Mo(s)": [2.05]}, "own_bonds_Å": {"N1–H2": 1.03, "N1–H3": 1.04, "N1–N4": 1.46, "N4–H5": 1.04, "N4–H6": 1.34}, "bader_charge_e": -0.4, "bader_charges_e": {"N1": -0.74, "H2": 0.35, "H3": 0.35, "N4": -0.73, "H5": 0.34, "H6": 0.03}, "work_function_eV": {"the_layer_alone": 3.46, "with_it": 3.29}, "wavenumbers_cm-1": "1201i 178 216 222 335 405 505 697 887 986 1035 1200 1240 1307 1506 3068 3197 3337", "to_the_nearest_spectators_Å": ["H2–H(l) 2.20", "H2–H(l) 2.29", "H5–H(l) 2.36"], "structure_Å": "N1 0.00 0.00 0.99; H2 -0.33 0.50 1.82; H3 0.92 -0.45 1.18; N4 -0.95 -1.04 0.62; H5 -1.37 -1.47 1.47; H6 -0.11 -2.02 0.30; Mo(s) 0.12 1.08 -1.02; Mo(s) -0.24 -1.97 -1.74; Mo(s) -2.33 -0.36 -0.97; H(l) -2.40 0.84 2.50; H(l) -1.06 2.60 2.37; H(l) -3.06 -3.10 1.71"}}, "notes": ["Some of the clean face's values are from a cell of another width."], "doubts": ["The barrier to getting through the layer from the gas has no estimate here, and may be what limits this step."], "run_times": ["a search for a fragment's layers with the learned potential PET-MAD (189 atoms): 6,942 s on 16 vCPUs (AMD EPYC).", "anneals by molecular dynamics, and relaxations with a learned potential, and not DFT (139 atoms): 116 s on one shared H100.", "relaxations with a learned potential, and not DFT (139 atoms): 2 s on one shared H100.", "rev-vdW-DF2 relaxation of a slab in our DFT code, 4 runs (139 atoms): 289 to 945 s each on 16 vCPUs (AMD EPYC).", "rev-vdW-DF2 single point on a slab in our DFT code, with a search for lower electronic states, 4 runs (139 to 145 atoms): 64 to 861 s each on 16 vCPUs (AMD EPYC, Intel Xeon).", "a search for a fragment's poses with the learned potential PET-MAD (105 atoms): 317 s on 16 vCPUs (Intel Xeon).", "a search for a step's saddles with the learned potential PET-MAD, 4 runs (105 to 145 atoms): 613 to 1,741 s each on 16 vCPUs (AMD EPYC, Intel Xeon).", "a search for a fragment's poses among spectators with the learned potential PET-MAD (145 atoms): 514 s on 16 vCPUs (Intel Xeon).", "rev-vdW-DF2 search for a saddle and its ends in our DFT code, with the learned potential PET-MAD choosing the steps, 3 runs (145 atoms): 1,836 to 3,385 s each on 16 vCPUs (Intel Xeon).", "r²SCAN+rVV10 single point on a slab in our DFT code, with a search for lower electronic states, 2 runs (139 to 145 atoms): 346 to 448 s each on 16 vCPUs (AMD EPYC, Intel Xeon).", "optB88-vdW single point on a slab in our DFT code, with a search for lower electronic states, 2 runs (139 to 145 atoms): 95 to 125 s each on 16 vCPUs (Intel Xeon).", "RPBE single point on a slab in our DFT code, with a search for lower electronic states, 2 runs (139 to 145 atoms): 71 to 78 s each on 16 vCPUs (AMD EPYC, Intel Xeon).", "rev-vdW-DF2 force constants of an adsorbate by finite differences in our DFT code (145 atoms): 1,920 s on 16 vCPUs (Intel Xeon)."]}